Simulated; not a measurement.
{"material": "amorphous Sn₆₂Zn₃₈ oxide", "family": "amorphous oxide semiconductors", "design": {"base": "Sn", "second": "Zn", "second_percent": 38, "third": null, "third_percent": 0, "fourth": null, "fourth_percent": 0}, "nominal_atomic_percent": {"O": 61.83, "Sn": 23.66, "Zn": 14.5}, "method": "One cell of this glass, which learned potentials quenched from the melt and DFT then relaxed. One cell's values scatter about the glass's. Springs kept the hot anions from pairing. So fast a quench leaves more disorder than a real glass has, and the composition may really crystallise or unmix. VASP then calculated the cells in r²SCAN+rVV10 at one k-point, without spin. A cell counts as relaxed if no force is over 0.15 eV/Å. A learned potential proposes how the ions follow a strain or a field, and directions in which it slides are pinned. That can leave one cell's modulus a fifth too high. The moduli are Voigt's averages, an upper bound. Neighbours are counted within 1.32 times the cation's usual distance to its three nearest anions, and their means are over the cations. The mean bond length averages each kind of bond's median. The formation energy is from the elements' crystals and molecules, whose runs had their own cutoff and k-meshes, with no correction. The electrons' responses are plain r²SCAN's. ε∞ is from our DFT code, by perturbation theory on a 3×3×3 mesh, with the cells as VASP had relaxed them. The ions' part of κ is VASP's, with Born charges from a finite field at one k-point. The spectrum is VASP's, of independent electrons on a 3×3×3 mesh, with the empty bands raised by HSE06's shift. Tauc's line is fitted where α is 30,000 to 200,000 per cm, and no gap is given where it ends well below the cells' lowest transitions. The index is at 633 nm, from our DFT code's ε∞, with that spectrum's dispersion.", "check_against_measurements": {"summary": "Against measurements on dense films and bulk glasses of oxides and oxynitrides, this method's mean error, and its root-mean-square error in a change, were: density 1% low and 5% (45 cases); Young's modulus 18% low and 21% (29 cases); index 1% high and 3% (34 cases); dielectric constant κ 3% low and 37% (76 cases); Tauc gap 13% low and 23% (31 cases, and 1 with no value). Over amorphous materials of all sorts, they were 1% high and 2% for 50 bond lengths, and 1% high and 13% for 53 coordination numbers. No formation energy or thermal conductivity was compared. Those cases had ε∞ from VASP's finite field at one k-point, so the index and κ with our DFT code's ε∞ haven't been compared with measurements.", "properties": {"density": {"bar": "met", "least_change_taken_as_resolved": "12%"}, "Young's modulus": {"bar": "missed, with an error in a change of 21% (23% among films), against a bar of 11% and 64% for predicting no change", "least_change_taken_as_resolved": "26%"}, "refractive index": {"bar": "missed, with an error in a change of 4.1% among films, against a bar of 3.5% and 19% for predicting no change", "least_change_taken_as_resolved": "7%"}, "dielectric constant κ": {"bar": "missed, with an error in a change of 37% (45% among films), against a bar of 15% and 90% for predicting no change", "least_change_taken_as_resolved": "57%"}, "mean bond length": {"bar": "missed, with an error in a change of 2.7% among films, against a bar of 2% and 22% for predicting no change", "least_change_taken_as_resolved": "4%"}, "mean coordination number": {"bar": "missed, with an error in a change of 13% (15% among films), against a bar of 10% and 69% for predicting no change", "least_change_taken_as_resolved": "17%"}}}, "atoms_in_the_cell": {"O": 63, "Sn": 24, "Zn": 15}, "density_g_per_cm3": 6.282, "youngs_modulus_gpa": 112.935, "mean_coordination": 5.231, "mean_bond_length_angstrom": 2.036, "formation_energy_ev_per_atom": -1.714, "static_dielectric_constant": 14.535, "refractive_index": 2.114, "bulk_modulus_gpa": 122.602, "shear_modulus_gpa": 41.937, "electronic_dielectric_constant": 4.246, "hse06_gap_between_levels_at_gamma_ev": 2.421, "failures": [], "structure_from_the_learned_potential": {"cubic_cell_side_angstrom": 10.862, "positions_angstrom": {"O": [[8.406, 0.731, 8.322], [8.456, 8.083, 8.562], [9.5, 1.4, 1.177], [1.656, 2.064, 2.575], [10.236, 2.969, 8.387], [2.653, 10.055, 9.184], [1.059, 9.495, 5.823], [0.42, 3.948, 6.064], [5.998, 8.892, 5.214], [7.298, 2.485, 3.297], [2.181, 6.49, 5.623], [2.758, 9.961, 3.57], [9.619, 9.412, 10.791], [1.313, 4.664, 3.682], [10.46, 10.772, 3.361], [6.998, 5.135, 4.11], [0.237, 7.457, 9.978], [9.439, 6.878, 1.54], [1.517, 8.915, 1.121], [5.416, 10.074, 8.722], [4.859, 5.804, 5.694], [2.338, 2.793, 0.113], [3.064, 4.456, 7.22], [5.212, 2.543, 1.369], [3.433, 0.036, 6.37], [0.533, 7.785, 3.906], [10.093, 2.888, 3.519], [1.054, 0.56, 10.708], [7.518, 6.273, 6.737], [6.489, 4.881, 1.049], [8.578, 8.247, 4.086], [6.086, 0.708, 6.807], [3.945, 7.751, 0.378], [7.295, 2.83, 9.753], [1.082, 4.997, 9.176], [4.069, 4.268, 3.114], [7.608, 10.773, 2.48], [10.348, 6.716, 6.624], [10.401, 3.853, 0.579], [0.263, 1.302, 6.14], [3.789, 0.176, 0.845], [5.26, 0.88, 3.802], [2.091, 1.738, 8.273], [8.85, 5.677, 9.433], [7.755, 3.076, 6.462], [5.447, 3.275, 5.295], [1.573, 5.972, 1.331], [6.725, 0.309, 10.844], [9.079, 9.513, 6.265], [6.981, 7.344, 10.571], [5.955, 4.849, 8.401], [5.351, 9.507, 2.183], [6.397, 7.25, 2.712], [4.092, 5.047, 10.718], [8.508, 0.988, 5.157], [0.16, 10.129, 8.378], [3.513, 7.451, 3.292], [9.72, 5.511, 3.82], [5.251, 7.532, 8.093], [2.718, 2.33, 5.118], [2.732, 7.2, 8.827], [4.747, 2.044, 9.451], [3.636, 8.339, 6.348]], "Sn": [[6.034, 3.927, 2.761], [6.475, 0.996, 8.948], [6.601, 1.665, 5.136], [1.328, 3.541, 7.854], [2.99, 1.09, 10.05], [5.601, 3.804, 10.253], [2.371, 6.034, 10.387], [5.083, 9.736, 6.77], [8.195, 6.537, 3.144], [2.376, 8.381, 4.78], [3.635, 6.456, 7.198], [0.362, 5.801, 5.129], [9.0, 1.271, 3.139], [0.93, 2.636, 4.448], [1.616, 0.018, 7.222], [6.551, 4.678, 6.196], [3.425, 9.156, 1.81], [0.77, 9.483, 10.18], [5.7, 0.559, 1.731], [0.495, 2.127, 0.909], [9.322, 1.899, 6.927], [9.035, 7.484, 10.514], [10.217, 9.405, 4.687], [6.956, 6.624, 8.667]], "Zn": [[3.465, 0.662, 4.481], [10.591, 6.247, 8.439], [2.793, 5.694, 2.828], [8.486, 10.759, 0.543], [5.598, 6.776, 0.943], [4.188, 8.652, 9.477], [9.133, 9.826, 8.16], [8.656, 7.692, 6.355], [9.092, 3.74, 9.914], [0.437, 7.521, 1.92], [3.645, 4.004, 5.323], [3.265, 2.935, 1.843], [10.591, 4.62, 2.304], [5.253, 7.233, 4.386], [6.854, 9.266, 3.505]]}}, "structure_relaxed_by_dft": {"cubic_cell_side_angstrom": 10.854, "positions_angstrom": {"O": [[8.402, 0.735, 8.325], [8.452, 8.084, 8.558], [9.483, 1.407, 1.167], [1.644, 2.069, 2.569], [10.236, 2.952, 8.394], [2.656, 10.04, 9.177], [1.061, 9.492, 5.82], [0.409, 3.947, 6.067], [6.043, 8.872, 5.24], [7.285, 2.481, 3.283], [2.158, 6.499, 5.653], [2.756, 9.958, 3.572], [9.629, 9.383, 10.824], [1.327, 4.659, 3.697], [10.46, 10.78, 3.354], [7.003, 5.114, 4.112], [0.249, 7.443, 9.961], [9.428, 6.852, 1.533], [1.522, 8.902, 1.118], [5.418, 10.066, 8.729], [4.851, 5.788, 5.688], [2.329, 2.796, 0.1], [3.062, 4.445, 7.223], [5.207, 2.539, 1.366], [3.441, 0.027, 6.379], [0.535, 7.783, 3.904], [10.08, 2.897, 3.509], [1.052, 0.55, 10.706], [7.511, 6.264, 6.73], [6.48, 4.883, 1.039], [8.586, 8.228, 4.081], [6.088, 0.704, 6.807], [3.938, 7.744, 0.385], [7.279, 2.837, 9.739], [1.068, 4.998, 9.157], [4.07, 4.262, 3.118], [7.61, 10.762, 2.478], [10.302, 6.729, 6.598], [10.391, 3.858, 0.562], [0.266, 1.295, 6.136], [3.788, 0.177, 0.848], [5.265, 0.863, 3.802], [2.09, 1.731, 8.268], [8.838, 5.671, 9.416], [7.763, 3.085, 6.462], [5.439, 3.256, 5.311], [1.556, 5.957, 1.339], [6.723, 0.312, 10.836], [9.061, 9.533, 6.241], [6.977, 7.337, 10.568], [5.935, 4.853, 8.394], [5.35, 9.493, 2.187], [6.392, 7.242, 2.725], [4.065, 5.039, 10.702], [8.513, 1.001, 5.147], [0.156, 10.122, 8.375], [3.509, 7.447, 3.291], [9.723, 5.503, 3.808], [5.253, 7.532, 8.084], [2.707, 2.321, 5.118], [2.736, 7.198, 8.82], [4.738, 2.046, 9.437], [3.664, 8.322, 6.315]], "Sn": [[6.028, 3.929, 2.75], [6.469, 1.002, 8.942], [6.601, 1.659, 5.134], [1.329, 3.533, 7.851], [2.989, 1.086, 10.041], [5.582, 3.808, 10.241], [2.342, 6.031, 10.376], [5.088, 9.719, 6.777], [8.19, 6.52, 3.139], [2.372, 8.372, 4.779], [3.632, 6.444, 7.196], [0.354, 5.796, 5.131], [8.99, 1.283, 3.129], [0.922, 2.642, 4.441], [1.618, 0.017, 7.218], [6.541, 4.668, 6.199], [3.421, 9.153, 1.813], [0.773, 9.47, 10.171], [5.702, 0.556, 1.728], [0.489, 2.128, 0.898], [9.319, 1.897, 6.928], [9.034, 7.467, 10.503], [10.216, 9.407, 4.677], [6.957, 6.624, 8.658]], "Zn": [[3.469, 0.665, 4.486], [10.57, 6.245, 8.404], [2.799, 5.688, 2.823], [8.489, 10.741, 0.536], [5.592, 6.796, 0.956], [4.2, 8.638, 9.483], [9.121, 9.818, 8.139], [8.595, 7.712, 6.295], [9.079, 3.736, 9.9], [0.428, 7.526, 1.928], [3.642, 3.995, 5.316], [3.262, 2.919, 1.842], [10.615, 4.646, 2.276], [5.247, 7.231, 4.395], [6.853, 9.266, 3.515]]}}, "run_times": ["melt and quench on the learned potential PET-MAD-S 1.6, 5 runs (100 to 102 atoms): 2,978 to 4,493 s each on 16 vCPUs (AMD EPYC, Intel Xeon).", "r²SCAN response to a field in our DFT code, 4 runs (100 to 102 atoms): 28 to 34 s each on one H100."]}